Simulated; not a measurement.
{"formula": "BiScS3", "space_group": "R3c", "property": "refractive index and optical absorption", "method": {"name": "r²SCAN with spin–orbit coupling, by independent particles, with the shift that would give HSE06's gap without the coupling, and without excitons, local fields or phonons", "program": "dft", "known_error": "In our tests it missed 15 measured gaps of compounds of Tl, Pb or Bi by 0.4 eV on average, mostly too low, and eight refractive indices were 4% too high."}, "notes": ["Each transition is smeared by 0.1 eV, which limits how well an onset is placed.", "The remaining notes are on the crystal's structure and ground state.", "Without spin–orbit coupling, the gap in r²SCAN of a compound of Pb, Bi or Po can be far wider than the real one, as it is in PbTe and Bi₂Te₃.", "With spin–orbit coupling a gap in r²SCAN is usually too narrow, so it needn't be nearer the real one than the gap without."], "caution": "Some of these results are doubtful; see the notes after them.", "values": {"refractive_index_at_long_wavelengths": 3.07, "electronic_permittivity": 9.43, "refractive_index_at_589_nm": 3.7, "refractive_index_at_589_nm_by_polarisation": {"across c": 3.77, "along c": 3.54}, "birefringence_at_long_wavelengths": 0.127, "birefringence_at_589_nm": 0.228, "abbe_number": null, "onset_of_direct_absorption_at_1_per_μm_eV": 1.8, "onset_above_band_gap_eV": 0.04, "onset_of_direct_absorption_at_10_per_μm_eV": 2.43, "direct_absorption_at_589_nm_per_μm": 3.7, "efficiency_of_an_ideal_solar_cell_0.5_μm_thick_by_direct_absorption_percent": 25.3}, "structure": {"cell": {"a": 6.83, "c": 17.834}, "sites": [["Bi", "6a", 0, 0, 0], ["Sc", "6a", 0, 0, 0.1996], ["S", "18b", 0.0614, 0.3481, 0.2727]], "relaxed_in": "r²SCAN", "starting_structure": "a calculated one, made by putting other elements into a structure from the Materials Project or the Crystallography Open Database and relaxing it with the learned potential PET-OMat"}, "ground_state": {"method": "r²SCAN", "program": "dft", "energy_above_hull_meV_per_atom": 38, "magnetic_order": "none"}, "notes_on_the_results": {"notes": ["Every transition is moved up by 0.54 eV, which without the coupling would make the least direct gap 2.45 eV, as in HSE06. The coupling narrows r²SCAN's least direct gap by 0.66 eV, to 1.25 eV, which the shift makes 1.79 eV. It narrows r²SCAN's band gap by 0.66 eV, and the same change turns the 2.43 eV in HSE06 into 1.77 eV.", "Some polarisation reaches 1 per μm at 1.79 eV, and at 1.98 eV all of them do, a spread of 0.19 eV. By axis, it is first reached at 1.79 eV across c and 1.98 eV along c.", "Up to 9 eV, the mean ε₂, smoothed, has a peak of 15 at 3.6 eV.", "Light of 589 nm lies above the direct gap, so the index there is the real part of a complex one, which we haven't tested and which can change fast with the wavelength. The mean index rises by 0.5389 from 656 to 486 nm, for an Abbe number of 5.0, which doesn't count, since the crystal absorbs at or near those wavelengths.", "Sunlight (AM1.5G) offers 20.6 mA/cm² above the band gap of 1.77 eV, of which a film 500 nm thick on a mirror, with no reflection at its front, absorbs 18.8. With only the radiative loss of a perfect absorber with that gap, a film's efficiency would be 25.3%.", "Without the coupling, by the same functional and shift, absorption would reach 1 per μm at 2.45 eV, which is 0.02 eV above its band gap of 2.43 eV; the spread between polarisations would be 0.13 eV; the index at 589 nm would be 3.34; a film's efficiency would be 12.7%.", "HSE06's own gap with the coupling is 1.61 eV, where this spectrum takes 1.77."]}, "run_times": {"this_property": ["r²SCAN single point (10 atoms, 50 k-points): 7 s on 4 vCPUs (AMD EPYC).", "HSE06 single point with band energies (10 atoms, 50 k-points, bands at 5 k-points): 20 s on 16 vCPUs (AMD EPYC).", "r²SCAN+SOC single point with band energies (10 atoms, 50 k-points, with a search for the band edges over many further k-points): 10 s on 16 vCPUs (AMD EPYC).", "r²SCAN+SOC single point with independent-particle optics (10 atoms, 108 k-points, 6,912-point k-mesh for the optics, 110 empty bands): 14 min on 32 vCPUs (AMD EPYC).", "r²SCAN single point with independent-particle optics (10 atoms, 108 k-points, 6,912-point k-mesh for the optics, 55 empty bands): 3.5 min on 16 vCPUs (AMD EPYC).", "r²SCAN single point with independent-particle optics (10 atoms, 4×4×4 k-mesh, 55 empty bands): 4.8 min on 4 vCPUs (AMD EPYC).", "Together these used 9.1 vCPU-hours."]}}